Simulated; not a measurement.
{"formula": "Cu2HgSnTe2S2", "space_group": "Fmm2", "property": "Bader charges", "method": {"name": "r²SCAN+rVV10, with Bader's analysis of the density", "program": "our DFT code", "known_error": "In our tests on over 100 crystals, our DFT code's and VASP's mean charges of an element differed by 0.01 e in the median, and by about 0.3 e at most, in perchlorates, where our DFT code's match a calculation with all the electrons."}, "notes": ["A Bader charge is not an oxidation state: in a salt it's usually smaller, and in an alloy it also counts how the atoms share the space.", "Our own script averages the atoms' charges, and gives any maximum of the density on a bond between two like atoms of a non-metal or metalloid to those atoms.", "Electrons between the atoms, as in an electride, count as an atom's unless the density has a maximum there.", "The values leave out spin–orbit coupling.", "The remaining notes are on the crystal's structure and ground state.", "r²SCAN+rVV10 puts Cu's and Ag's filled d levels too high, so such a compound's gap is typically 0.6 to 1.1 eV too narrow, and can close."], "values": {"mean_charges_e": {"Cu": 0.39, "Hg": 0.33, "Sn": 1.12, "Te": -0.32, "S": -0.8}, "mean_basin_volumes_Å3": {"Cu": 15.5, "Hg": 26.4, "Sn": 22.5, "Te": 35.2, "S": 25.6}}, "structure": {"cell": {"a": 8.352, "b": 8.325, "c": 11.6}, "sites": [["Cu", "8b", 0.25, 0.25, 0], ["Hg", "4a", 0, 0, 0.2145], ["Sn", "4a", 0, 0, 0.7156], ["Te", "8d", 0.2477, 0, 0.8709], ["S", "8c", 0, 0.2385, 0.5868]], "relaxed_in": "r²SCAN+rVV10", "starting_structure": "a calculated one from the Open Quantum Materials Database"}, "ground_state": {"method": "r²SCAN+rVV10", "program": "our DFT code", "energy_above_hull_meV_per_atom": 78, "magnetic_order": "none"}, "run_times": {"this_property": ["Our DFT code, r²SCAN+rVV10 single point with Bader charges (8 atoms, 432 k-points): 81 s on 4 vCPUs (AMD EPYC)."]}}